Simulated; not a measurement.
{"formula": "KCdSbCl6", "space_group": "P312", "property": "orbital make-up of the electronic states", "method": {"name": "r²SCAN+rVV10, with Löwdin's projections of the states", "program": "our DFT code", "known_error": "In our tests on 61 crystals, our DFT code and VASP agreed within 0.05 eV on a centre and 1 point on a share nine times in ten, but another choice of orbitals often changes a share by 10 to 60% of itself, and typically moves a centre by 0.1 eV, or by 0.3 for an early metal's d and 0.7 for a metal's p."}, "notes": ["Our DFT code projects the states on free atoms' orbitals, made orthogonal by Löwdin's method, and our own script averages over energy, so counts and shares are approximate.", "A shell's centre is the mean energy of the middle 80% of its filled states, over all its element's atoms, and its marks are the means around their 10% and 90% points. Its count includes its share of the bonds, so a formally empty shell has one too.", "In our tests against measurement (in arXiv:1505.05245 and arXiv:2007.11150), r²SCAN put the d states of Zn and Cd 1.6 to 3.2 eV too high.", "Energies are from the valence-band top, and states are counted down to −17 eV. A shell may have gaps between its marks, so its centre is a mean and needn't be a level. Weight in a distant band can pull a mark far out, and the centre too.", "The shares of the highest filled and the lowest empty state are means over any states that are degenerate with them. Those within 0.3 eV can differ, since a flatter band nearby can outweigh that state.", "The rest of the states lies in shells that aren't named, such as most elements' outer s, or in no orbital, as between the atoms. Most metals' empty p shells aren't projected on, so their neighbours' counts and shares take in part of that weight.", "These states are calculated without spin–orbit coupling, which would split Sb 5p.", "The remaining notes are on the crystal's structure and ground state.", "The gap of a halide in r²SCAN+rVV10 is typically 25 to 35% too narrow, by our tests.", "With spin–orbit coupling a gap in r²SCAN+rVV10 is usually too narrow, so it needn't be nearer the real one than the gap without."], "structure": {"cell": {"a": 6.86, "c": 6.568}, "sites": [["K", "1a", 0, 0, 0], ["Cd", "1d", "1/3", "2/3", 0.5], ["Sb", "1f", "2/3", "1/3", 0.5], ["Cl", "6l", 0.0037, 0.3706, 0.2698]], "relaxed_in": "r²SCAN+rVV10", "starting_structure": "a calculated one from the Alexandria database"}, "values": {"filled_shells": {"K 3p": {"electrons_per_atom": 6.0, "centre_eV": -12.02, "lower_mark_eV": -12.1, "upper_mark_eV": -12.0}, "Cd 4d": {"electrons_per_atom": 10.0, "centre_eV": -7.29, "lower_mark_eV": -7.4, "upper_mark_eV": -6.8}, "Sb 5s": {"electrons_per_atom": 2.0, "centre_eV": -6.91, "lower_mark_eV": -11.6, "upper_mark_eV": -0.1}, "Sb 5p": {"electrons_per_atom": 1.9, "centre_eV": null, "lower_mark_eV": null, "upper_mark_eV": -3.4}, "Cl 3p": {"electrons_per_atom": 5.6, "centre_eV": -2.24, "lower_mark_eV": -4.1, "upper_mark_eV": -1.1}}, "shares_within_0.3_eV_of_the_valence_band_top_percent": {"Cl 3p": 75, "Sb 5s": 23, "the rest": 2}, "shares_within_0.3_eV_of_the_conduction_band_bottom_percent": {"Sb 5p": 62, "Cl 3p": 24, "the rest": 14}, "shares_of_the_highest_filled_state_percent": {"Cl 3p": 74, "Sb 5s": 24, "the rest": 2}, "shares_of_the_lowest_empty_state_percent": {"Sb 5p": 64, "Cl 3p": 23, "the rest": 13}}, "ground_state": {"method": "r²SCAN+rVV10", "program": "our DFT code", "energy_above_hull_meV_per_atom": 40, "magnetic_order": "none"}, "notes_on_the_results": {"notes": ["Part of Sb 5p lies far down, among the s bands, which pull its lower mark down to −14.7 eV, and can pull its centre too, which comes out at −5.17 eV, so neither is given as a value.", "The highest energy at which K 3p holds most of the states is −11.97 eV, and the next band begins 3.45 eV above that."]}, "run_times": {"this_property": ["Our DFT code, r²SCAN+rVV10 single point with density of states (9 atoms, 100 k-points, 900-point k-mesh for the density of states): 22 s on 16 vCPUs (Intel Xeon)."]}}